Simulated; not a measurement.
{"formula": "TaRh3Ga2", "space_group": "P4/mmm", "property": "Bader charges", "method": {"name": "r²SCAN, with Bader's analysis of the density", "program": "our DFT code", "known_error": "In our tests on over 100 crystals, our DFT code's and VASP's mean charges of an element differed by 0.01 e in the median, and by about 0.3 e at most, in perchlorates, where our DFT code's match a calculation with all the electrons."}, "notes": ["Sites are numbered by element in the order of the structure's list, and are given only where an element's atoms differ by 0.05 e or more.", "A Bader charge is not an oxidation state: in a salt it's usually smaller, and in an alloy it also counts how the atoms share the space.", "Our own script averages the atoms' charges, and gives any maximum of the density on a bond between two like atoms of a non-metal or metalloid to those atoms.", "Electrons between the atoms, as in an electride, count as an atom's unless the density has a maximum there.", "The values leave out spin–orbit coupling."], "structure": {"cell": {"a": 2.907, "c": 10.064}, "sites": [["Ta", "1a", 0, 0, 0], ["Rh", "1d", 0.5, 0.5, 0.5], ["Rh", "2h", 0.5, 0.5, 0.189], ["Ga", "2g", 0, 0, 0.3424]], "relaxed_in": "r²SCAN", "starting_structure": "a calculated one from the Alexandria database"}, "values": {"mean_charges_e": {"Ta": 1.17, "Rh": -0.82, "Ga": 0.64}, "charges_of_unlike_sites_e": {"Rh1": -0.67, "Rh2": -0.89}, "mean_basin_volumes_Å3": {"Ta": 13.9, "Rh": 16.6, "Ga": 10.7}}, "ground_state": {"method": "r²SCAN", "program": "our DFT code", "energy_above_hull_meV_per_atom": 20, "magnetic_order": "none"}, "run_times": {"this_property": ["Our DFT code, r²SCAN single point with Bader charges (6 atoms, 1,014 k-points): 14 s on 4 vCPUs (AMD EPYC)."]}}